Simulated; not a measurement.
{"formula": "ZrCoP", "space_group": "Pnma", "property": "shifts of the vibrations at Γ with pressure", "method": {"name": "harmonic modes at Γ, from force constants by perturbation theory in r²SCAN, in cells with 2% less and more volume, with the shape and atoms relaxed", "program": "The DFT code, with our own scripts for the modes and their slopes", "known_error": "In our only test on a metal, Sb, the slope was nearly twice the measured one, while in 14 insulators without moments, half of 62 measured slopes, all under 10 cm⁻¹ per GPa, were met within 0.4."}, "notes": ["A Grüneisen parameter is −d ln ν/d ln V, and a slope is that times the frequency over the bulk modulus, both at zero pressure and 0 K.", "In our tests, two codes' Grüneisen parameters differed by up to 0.15 for lines above 170 cm⁻¹, and mostly by up to 0.4 for those from 90 to 150, and none under 90 was compared. For a line near 90 cm⁻¹ that pressure softens fast, they were −5.9 and −4.4.", "In our tests on 20 non-magnetic metals in r²SCAN, 1.5 times the k-points along each axis changed the highest line's Grüneisen parameter by 3% or less in 18, and by 10 and 14% in the other two.", "The k-points can move a metal's low modes far: in our tests a denser mesh raised one by half in one metal, and made a large imaginary one real in another."], "caution": "Some of these results are doubtful; see the notes after them.", "structure": {"cell": {"a": 6.317, "b": 3.685, "c": 7.109}, "sites": [["Zr", "4c", 0.0174, 0.25, 0.1843], ["Co", "4c", 0.137, 0.25, 0.5605], ["P", "4c", 0.276, 0.25, 0.8889]], "relaxed_in": "r²SCAN", "starting_structure": "a calculated one from the Materials Project"}, "values": {"highest_mode_slope_cm-1_per_GPa": 3.3, "highest_mode_gruneisen_parameter": 1.68, "least_gruneisen_parameter_of_modes_from_50_cm-1": 1.41, "modes": [{"frequency_cm-1": 132, "symmetry": "B3u", "allowed_in": "infrared", "gruneisen_parameter": 3.2, "slope_cm-1_per_GPa": 2.0, "kinetic_energy_and_motion": "Co 65%, Zr 34%"}, {"frequency_cm-1": 141, "symmetry": "Au", "allowed_in": "neither Raman nor infrared", "gruneisen_parameter": 2.4, "slope_cm-1_per_GPa": 1.6, "kinetic_energy_and_motion": "Co 70%, Zr 23%"}, {"frequency_cm-1": 145, "symmetry": "B1u", "allowed_in": "infrared", "gruneisen_parameter": 2.4, "slope_cm-1_per_GPa": 1.7, "kinetic_energy_and_motion": "Co 74%, P 16%"}, {"frequency_cm-1": 158, "symmetry": "B1g", "allowed_in": "Raman", "gruneisen_parameter": 1.7, "slope_cm-1_per_GPa": 1.3, "kinetic_energy_and_motion": "Zr 88%"}, {"frequency_cm-1": 170, "symmetry": "Ag", "allowed_in": "Raman", "gruneisen_parameter": 1.83, "slope_cm-1_per_GPa": 1.5, "kinetic_energy_and_motion": "Zr 88%"}, {"frequency_cm-1": 170, "symmetry": "B2g", "allowed_in": "Raman", "gruneisen_parameter": 2.21, "slope_cm-1_per_GPa": 1.8, "kinetic_energy_and_motion": "Co 44%, Zr 44%"}, {"frequency_cm-1": 184, "symmetry": "Ag", "allowed_in": "Raman", "gruneisen_parameter": 1.41, "slope_cm-1_per_GPa": 1.3, "kinetic_energy_and_motion": "Zr 68%, P 20%"}, {"frequency_cm-1": 189, "symmetry": "Au", "allowed_in": "neither Raman nor infrared", "gruneisen_parameter": 1.91, "slope_cm-1_per_GPa": 1.8, "kinetic_energy_and_motion": "Zr 77%, Co 20%"}, {"frequency_cm-1": 194, "symmetry": "B2u", "allowed_in": "infrared", "gruneisen_parameter": 2.43, "slope_cm-1_per_GPa": 2.3, "kinetic_energy_and_motion": "Co 61%, Zr 39%"}, {"frequency_cm-1": 199, "symmetry": "B3g", "allowed_in": "Raman", "gruneisen_parameter": 1.88, "slope_cm-1_per_GPa": 1.8, "kinetic_energy_and_motion": "Zr 98%"}, {"frequency_cm-1": 201, "symmetry": "B1u", "allowed_in": "infrared", "gruneisen_parameter": 2.26, "slope_cm-1_per_GPa": 2.2, "kinetic_energy_and_motion": "Zr 51%, Co 44%"}, {"frequency_cm-1": 203, "symmetry": "B3u", "allowed_in": "infrared", "gruneisen_parameter": 2.22, "slope_cm-1_per_GPa": 2.2, "kinetic_energy_and_motion": "Zr 66%, Co 29%"}, {"frequency_cm-1": 203, "symmetry": "B1g", "allowed_in": "Raman", "gruneisen_parameter": 1.66, "slope_cm-1_per_GPa": 1.6, "kinetic_energy_and_motion": "Co 91%"}, {"frequency_cm-1": 204, "symmetry": "B3g", "allowed_in": "Raman", "gruneisen_parameter": 1.57, "slope_cm-1_per_GPa": 1.6, "kinetic_energy_and_motion": "Co 87%"}, {"frequency_cm-1": 207, "symmetry": "B2g", "allowed_in": "Raman", "gruneisen_parameter": 1.98, "slope_cm-1_per_GPa": 2.0, "kinetic_energy_and_motion": "Co 60%, Zr 32%"}, {"frequency_cm-1": 209, "symmetry": "Ag", "allowed_in": "Raman", "gruneisen_parameter": 2.13, "slope_cm-1_per_GPa": 2.2, "kinetic_energy_and_motion": "Co 88%"}, {"frequency_cm-1": 214, "symmetry": "B3u", "allowed_in": "infrared", "gruneisen_parameter": 1.99, "slope_cm-1_per_GPa": 2.1, "kinetic_energy_and_motion": "Co 56%, Zr 34%"}, {"frequency_cm-1": 227, "symmetry": "Ag", "allowed_in": "Raman", "gruneisen_parameter": 1.69, "slope_cm-1_per_GPa": 1.9, "kinetic_energy_and_motion": "Co 96%"}, {"frequency_cm-1": 233, "symmetry": "B2g", "allowed_in": "Raman", "gruneisen_parameter": 1.75, "slope_cm-1_per_GPa": 2.0, "kinetic_energy_and_motion": "Co 91%"}, {"frequency_cm-1": 241, "symmetry": "B2g", "allowed_in": "Raman", "gruneisen_parameter": 1.78, "slope_cm-1_per_GPa": 2.1, "kinetic_energy_and_motion": "Zr 95%"}, {"frequency_cm-1": 244, "symmetry": "B1u", "allowed_in": "infrared", "gruneisen_parameter": 2.05, "slope_cm-1_per_GPa": 2.4, "kinetic_energy_and_motion": "Zr 61%, Co 37%"}, {"frequency_cm-1": 299, "symmetry": "B3u", "allowed_in": "infrared", "gruneisen_parameter": 2.02, "slope_cm-1_per_GPa": 3.0, "kinetic_energy_and_motion": "P 84%; stretches Co–P"}, {"frequency_cm-1": 309, "symmetry": "B1u", "allowed_in": "infrared", "gruneisen_parameter": 1.95, "slope_cm-1_per_GPa": 3.0, "kinetic_energy_and_motion": "P 71%, Zr 19%; stretches Co–P"}, {"frequency_cm-1": 310, "symmetry": "Ag", "allowed_in": "Raman", "gruneisen_parameter": 2.04, "slope_cm-1_per_GPa": 3.1, "kinetic_energy_and_motion": "P 84%; stretches Co–P"}, {"frequency_cm-1": 344, "symmetry": "B2g", "allowed_in": "Raman", "gruneisen_parameter": 1.9, "slope_cm-1_per_GPa": 3.2, "kinetic_energy_and_motion": "P 77%, Zr 23%; stretches Co–P"}, {"frequency_cm-1": 377, "symmetry": "Au", "allowed_in": "neither Raman nor infrared", "gruneisen_parameter": 1.64, "slope_cm-1_per_GPa": 3.0, "kinetic_energy_and_motion": "P 90%; stretches Co–P"}, {"frequency_cm-1": 381, "symmetry": "B2g", "allowed_in": "Raman", "gruneisen_parameter": 1.48, "slope_cm-1_per_GPa": 2.8, "kinetic_energy_and_motion": "P 99%; stretches Co–P"}, {"frequency_cm-1": 384, "symmetry": "B3g", "allowed_in": "Raman", "gruneisen_parameter": 1.66, "slope_cm-1_per_GPa": 3.1, "kinetic_energy_and_motion": "P 89%; stretches Co–P"}, {"frequency_cm-1": 385, "symmetry": "B2u", "allowed_in": "infrared", "gruneisen_parameter": 1.7, "slope_cm-1_per_GPa": 3.2, "kinetic_energy_and_motion": "P 83%; stretches Co–P"}, {"frequency_cm-1": 386, "symmetry": "B3u", "allowed_in": "infrared", "gruneisen_parameter": 1.57, "slope_cm-1_per_GPa": 3.0, "kinetic_energy_and_motion": "P 83%"}, {"frequency_cm-1": 390, "symmetry": "Ag", "allowed_in": "Raman", "gruneisen_parameter": 1.66, "slope_cm-1_per_GPa": 3.2, "kinetic_energy_and_motion": "P 83%, Zr 16%"}, {"frequency_cm-1": 399, "symmetry": "B1u", "allowed_in": "infrared", "gruneisen_parameter": 1.5, "slope_cm-1_per_GPa": 2.9, "kinetic_energy_and_motion": "P 89%; stretches Co–P"}, {"frequency_cm-1": 401, "symmetry": "B1g", "allowed_in": "Raman", "gruneisen_parameter": 1.68, "slope_cm-1_per_GPa": 3.3, "kinetic_energy_and_motion": "P 81%; stretches Co–P"}], "bulk_modulus_GPa": 205, "percent_change_of_axes_for_1_percent_of_volume": {"a": 0.33, "b": 0.29, "c": 0.37}}, "ground_state": {"method": "r²SCAN", "program": "dft", "energy_above_hull_meV_per_atom": 0, "magnetic_order": "none"}, "notes_on_the_results": {"notes": ["If it's really a metal, free electrons largely hide the infrared lines.", "A separate calculation of its harmonic spectrum, by frozen waves, found no imaginary mode at its own wavevectors."]}, "run_times": {"this_property": ["r²SCAN relaxation in a fixed cell, 2 runs (12 atoms, 540 k-points): 44 s (2 steps) and 69 s (4 steps) on 4 vCPUs (Intel Xeon 6975P-C).", "r²SCAN relaxation in a fixed cell, 2 runs (12 atoms, 540 k-points, 4 steps): 4 s each on one H100 GPU.", "r²SCAN relaxation in a fixed cell, 2 runs (12 atoms, 540 k-points, 2 steps): 18 to 24 s each on 16 vCPUs (Intel Xeon).", "r²SCAN DFPT Γ-point phonons with their ground state, 3 runs (12 atoms, 540 k-points): 27 to 39 min each on 16 vCPUs (Intel Xeon), summing to 1.7 h.", "Together these used 28 vCPU-hours and 8 s of an H100."]}}